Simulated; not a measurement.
{"formula": "ScRu2In", "space_group": "P4/mmm", "property": "band gap", "method": {"name": "HSE06, without phonons or spin–orbit coupling", "program": "dft", "known_error": "In our tests HSE06 closed several narrow gaps, of up to 0.3 eV, and an optical one of 0.75 eV. A zero can also be false where the real crystal has a lower symmetry."}, "caution": "The crystal's structure or ground state is in some doubt; see the notes after the results.", "values": {"band_gap_eV": 0.0}, "structure": {"cell": {"a": 4.473, "c": 3.266}, "sites": [["Sc", "1a", 0, 0, 0], ["Ru", "2e", 0, 0.5, 0.5], ["In", "1c", 0.5, 0.5, 0]], "relaxed_in": "r²SCAN", "starting_structure": "a calculated one from the Alexandria database"}, "ground_state": {"method": "r²SCAN", "program": "dft", "energy_above_hull_meV_per_atom": 30, "band_gap_eV": 0.0, "magnetic_order": "ferromagnetic"}, "notes_on_the_results": {"notes": ["Neither spin has a gap at the Fermi level in HSE06.", "HSE06's result is from a start with a U on the d or f orbitals (but none in the result), which ends 1 meV per atom below the usual start, with no atom moved.", "The remaining notes are on the crystal's structure and ground state.", "DFT often gives a metal weak moments that the real one lacks, so this one's may not be real.", "The ground state leaves out spin–orbit coupling, which is strong on Ru, and can change or remove the moments, and with them the order and any gap."]}, "run_times": {"this_property": ["HSE06 single point with band energies, 2 runs (4 atoms, 250 k-points, bands at 11 k-points, spin-polarised): 22 to 29 s each on 16 vCPUs (AMD EPYC).", "HSE06 single point (4 atoms, 250 k-points, spin-polarised): 24 s on 16 vCPUs (AMD EPYC).", "Together these used 20 vCPU-minutes."]}}